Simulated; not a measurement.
{"formula": "Zn2Ta2O7", "space_group": "C2/m", "property": "quasiparticle band gap", "method": {"name": "G₀W₀ from r²SCAN with the DFT code's correction for the incomplete basis and the self-energy's off-diagonal terms, without phonons or spin–orbit coupling, but for the values that name the coupling", "program": "The DFT code, with the basis correction and the off-diagonal terms from", "known_error": "In our tests on 8 compounds of Zn, G₀W₀ from r²SCAN with the basis correction and the self-energy's diagonal alone missed 4 measured band gaps by 0.3 eV on average (by 11% in the median) and by 0.6 at worst, and was too wide in 3 and too narrow in 1. It lay from 0.13 eV below to 1.20 eV above the 4 measured optical gaps, which excitons can lower, and differed from them by 18% in the median. Spin–orbit coupling was included in those tests. This record also has the off-diagonal terms, which usually narrow the gaps of Zn's oxides. With them and with spin–orbit coupling, in 3 compounds of Zn, G₀W₀ from r²SCAN missed 3 measured band gaps by 0.2 eV on average (by 9% in the median) and by 0.3 at worst, and was too wide in 2 and too narrow in 1."}, "notes": ["For the gap with spin–orbit coupling, each band edge is moved as the coupling moves it in r²SCAN.", "Excitons absorb light below this gap: by some tens of meV in a covalent semiconductor, by up to several tenths of an eV in an oxide, and by 1 to 4 eV where molecular ions or separate groups, such as NO₂⁻ or VO₄³⁻, hold them.", "Coordinates of k are in the reciprocal axes of the conventional cell."], "caution": "The crystal's structure or ground state is in some doubt; see the notes after the results.", "structure": {"cell": {"a": 6.729, "b": 8.5, "c": 5.33, "beta": 104.14}, "sites": [["Zn", "4g", 0, 0.3145, 0], ["Ta", "4i", 0.2495, 0, 0.3977], ["O", "2c", 0, 0, 0.5], ["O", "4i", 0.4523, 0, 0.7273], ["O", "8j", 0.2127, 0.1817, 0.2075]], "relaxed_in": "r²SCAN", "starting_structure": "a calculated one from the Alexandria database"}, "values": {"band_gap_eV": 5.78, "gap_type": "indirect", "valence_top_at": "near k = (0, 0, 0.17)", "conduction_bottom_at": "zone-boundary point k = (0, 1, 0)", "least_direct_gap_eV": 5.94, "least_direct_gap_at": "zone-boundary point k = (0, 1, 0)", "numerical_error_eV": 0.26, "quasiparticle_weight_at_valence_top": 0.77, "quasiparticle_weight_at_conduction_bottom": 0.82, "gap_between_the_same_states_in_r²SCAN_eV": 3.96, "gap_between_the_same_states_with_bare_exchange_eV": null, "band_gap_with_spin_orbit_eV": 5.77, "least_direct_gap_with_spin_orbit_eV": 5.93}, "ground_state": {"method": "r²SCAN", "program": "dft", "energy_above_hull_meV_per_atom": 101, "band_gap_eV": 3.93, "band_gap_with_spin_orbit_eV": 3.91, "magnetic_order": "none"}, "notes_on_the_results": {"notes": ["On 36 k-points, with the screening and the empty bands cut off at 100 eV, G₀W₀'s gap is an unconverged 5.52 eV between the two states that form the edges with the basis correction, but before the bands mix. Extrapolating the mesh, from 24 and 36 points, changes that by −0.01 eV. The DFT code's own correction for the incomplete basis, taken from two further runs on that finer mesh, one without it and one with it and with the program's own choice of bands and screening cutoff, changes it by +0.32 eV. The self-energy's off-diagonal terms, which let the bands mix, are from one more run on that mesh, and change the gap by −0.04 eV. An edge lies between the mesh's points, where the correction is interpolated. The numerical error is about ±0.26 eV, mostly from the basis. The basis's share of that error isn't measured for this crystal, but is taken as 40% of the correction, and at least 0.25 eV. That of the mixing isn't estimated, and is left out.", "An edge lies at a k-point that only the coarser mesh has, so the gap with bare exchange isn't given.", "Where r²SCAN mixes Zn's filled 3d levels into the valence top, the off-diagonal terms can undo part of that and raise the top, though no second code has checked by how much.", "The weights Z, the gaps between the same states and any remark on the bands' order are for the states before they mix.", "The compact d levels of Zn converge very slowly with the basis in GW, so where they form a band edge, the gap rests on the DFT code's correction for that basis, and may be off by a few tenths of an eV. Its accuracy isn't established for Zn, where the error may be larger.", "Spin–orbit coupling changes r²SCAN's gap by under 0.02 eV.", "The quasiparticle equation is linearised, but for the off-diagonal terms' effect, which is the difference between its roots with and without them. The weights Z are from the runs without the basis correction.", "The DFT code gives the quasiparticle levels and their correction for the basis, and our own scripts extrapolate them in k-points and interpolate them onto a denser mesh of k-points.", "The remaining notes are on the crystal's structure and ground state.", "Another structure of this formula, one built by analogy with a form of Zn₂V₂O₇, in space group C2/c, lies 24 meV per atom below the crystal."]}, "run_times": {"this_property": ["G₀W₀@r²SCAN quasiparticle energies with their ground state, 2 runs (11 atoms, 382 bands, 100 eV screening cutoff): 45 s (24 k-points) and 69 s (36 k-points) on 4 vCPUs (AMD EPYC).", "r²SCAN single point with band energies, 2 runs (11 atoms, 75 k-points): 6 s (bands at 2 k-points) and 7 s (bands at 18 k-points) on 4 vCPUs (Intel Xeon 6975P-C).", "G₀W₀@r²SCAN quasiparticle energies without the basis correction, with their ground state (11 atoms, 36 k-points, 382 bands, 100 eV screening cutoff): 96 s on 4 vCPUs (Intel Xeon).", "G₀W₀@r²SCAN quasiparticle energies with the basis correction, with their ground state (11 atoms, 36 k-points, 268 bands, 101 eV screening cutoff): 91 s on 4 vCPUs (Intel Xeon).", "G₀W₀@r²SCAN quasiparticle energies with the basis correction and off-diagonal terms, with their ground state (11 atoms, 36 k-points, 268 bands, 101 eV screening cutoff): 95 s on 4 vCPUs (Intel Xeon).", "r²SCAN+SOC single point with band energies (11 atoms, 75 k-points, with a search for the band edges over many further k-points): 25 s on 4 vCPUs (Intel Xeon Platinum 8488C).", "Together these used 29 vCPU-minutes."]}}